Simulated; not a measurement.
{"title": "Sb (adatom) + Si (top layer) → Sb (top layer) + Si (adatom), on Si(001)-2×1, strained by +1.5% in its plane, with its path", "sort": "an adatom's exchange into the top layer", "process": "epitaxy on Si from the vapour, or its doping, pretreatment or contamination", "equation": "Sb (adatom) + Si (top layer) → Sb (top layer) + Si (adatom)", "surface": "Si(001)-2×1, strained by +1.5% in its plane: rows of dimers, eight to a cell. It is clean. Before the step it holds one adatom, in the lowest place that was found outside the top layer. The displaced atom ends wherever the lowest path that was found leaves it, which needn't be its own lowest place.", "series": [{"series": "an adatom's exchange into the top layer, as the dopant changes (crystal: Si; face: (001)-2×1; cover: none; strain: strained by +1.5% in its plane)", "what_changes": "the dopant", "here": "Sb"}, {"series": "an adatom's exchange into the top layer, as the strain changes (dopant: Sb; crystal: Si; face: (001)-2×1; cover: none)", "what_changes": "the strain", "here": "strained by +1.5% in its plane"}], "method": {"slab": "The slab has 7 atomic layers, and was built, before its strain, at the bulk's r²SCAN+rVV10 lattice constants. Its lowest two layers are held, as is the underside's ending of H. The top's reconstruction and cover were chosen, and weren't tested against others. For this record DFT relaxed all but the 64 held atoms of the slab's 145 (Si₁₁₂SbH₃₂), in a periodic cell of 15.61 by 15.61 Å at 90° (2.44 nm²) that is 25 Å high.", "dft": "Plane-wave PAW DFT in our DFT code, with a cutoff of 510 eV (around which the plane waves fade out), the single k-point (0.25, 0.25), Gaussian smearing of 0.02 eV and a dipole correction. Structures were converged on r²SCAN+rVV10's own forces, to 0.03 eV/Å unless a doubt says otherwise, by our optimiser, in which a learned potential only chooses the next point. Each energy is then a single point with a search for lower electronic states, magnetic ones included. The values in HSE06-D3(BJ), rev-vdW-DF2 and RPBE are such single points on r²SCAN+rVV10's structures, and not those methods' own minima or saddles. RPBE has no dispersion term, so can put a state that dispersion binds, as it does a large adsorbed molecule, far too high.", "search": "Paths were searched with the potential PET-MAD (PET-MAD-S 1.6, learned from r²SCAN without spin), with D3(BJ) added. It relaxed 48 chains of images to 8 given ends, and found 40 paths, repeats included. 7 of the lowest paths were then tried in DFT. A path, or another reaction altogether, may exist.", "zero_point_terms": "They are harmonic, from the vibrations of 5 atoms at and around the reacting bonds, with all the others held. Each is for r²SCAN+rVV10's own states, and needn't suit a method whose value is between others. ", "warnings": "The optimiser's points go through the program's interface for dynamics, which can warn of a trajectory's energy whenever the search jumps to an unrelated structure. A real change of electronic state at a given structure shows against its single point, and is then listed as a doubt."}, "known_errors": ["This sort of step hasn't been checked against measurements. Where 17 of our saddles' energies from the gas were set against experiments, mostly for small molecules on silicon and metals, r²SCAN+rVV10 was off by 0.38 eV on average (70% of their mean size), and too low in 16. On the same structures the error was 0.30 eV (55%) in rev-vdW-DF2, 0.28 eV (51%) in RPBE.", "In 94 random steps of this kind, a second search with two to four times the tries found a path more than 0.1 eV lower, or one with no barrier, in 6, where barriers averaged 1.0 eV. Six slower ones hadn't ended, and neither search can find a mechanism that wasn't among its routes.", "On our structures, mostly of non-metals, VASP's single points repeated 133 of r²SCAN+rVV10's barriers to 0.008 eV on average (1% of their mean size), and 159 reaction energies to 0.012 eV (1%). A finer k-mesh moved such values by under 0.01 eV on average (under 1%), and by 0.17 eV at most.", "Energies are electronic ones, extrapolated to no smearing, with no zero-point, thermal or entropy terms and no spin–orbit coupling. They hold for this slab and coverage, and the slab's size wasn't varied for this case."], "doubts": ["Some of these results are doubtful; see the notes after them."], "reacting_bonds": {"where_the_product's_search_began": "the Sb adatom takes a top Si atom's place, and pushes it out onto the surface"}, "outcome": "No path for this step was found, so the barrier is unknown. One search ended thus: “The search hadn't ended after 308 DFT calculations.” The surface after the step is the product that the potential put first, relaxed by DFT. The lowest product found is another.", "values": [{"quantity": "barrier", "definition": "No path was found.", "eV": null}, {"quantity": "reaction energy", "definition": "The energy of the surface after the step less that of the surface before the step. It's negative where the step releases energy.", "eV": {"r²SCAN+rVV10": -0.2, "HSE06-D3(BJ)": -0.13, "rev-vdW-DF2": 0.06}, "zero_point_term_to_add_eV": {"r²SCAN+rVV10": -0.01}}, {"quantity": "reaction energy to the lowest product found", "definition": "The same equation's energy, to the lowest product found, which DFT relaxed from a like state that this or another case had reached on the same face. This case's series take this value. In it Si11 is bonded to Si8, Si12 and Si24; Sb145 is bonded to Si27, Si23 and Si12.", "eV": {"r²SCAN+rVV10": -0.29, "HSE06-D3(BJ)": -0.31, "RPBE": -0.12}}], "notes": ["HSE06-D3(BJ)'s values are less sure, since the program warned of the surface before the step and the surface after the step (dispersion reference change)."], "states": {"about": "All of these are r²SCAN+rVV10's, unless a key names another method. An atom's number is its place in the cell, and a bonded neighbour is any atom within about 1.3 times the sum of the covalent radii, which at a saddle can be a mere contact. Energies count from the surface before the step, with any arriving gas far away. Bader's charges are left out where their basins were doubtful, and on a slab with covalent bonds between like atoms, where their signs can mislead. Löwdin's are on another scale, and are too positive by the electrons that their orbitals miss, as their mean shows. Atoms' moments are Hirshfeld's. A slab's gap and edges are those of the whole thin slab at its k-points, surface states and underside included, so they aren't the material's own. Those points omit Γ, so they can overstate even the slab's gap, and serve only to compare states. The dipole is the whole cell's, and is positive where its positive end is on top.", "in_order": [{"state": "the surface before the step", "is": "a minimum", "energy_eV": 0.0, "bonded_neighbours_Å": {"Si15": "Si16 2.36, Si27 2.37, Si31 2.37, Sb145 2.59", "Sb145": "Si16 2.57, Si15 2.59"}, "loewdin_charges_e": {"Si15": 0.0, "Sb145": 0.16, "mean of all atoms": 0.04}, "moments_muB": {"cell": 1.0, "Sb145": 0.79}, "gap_eV": {"r²SCAN+rVV10": 0.46, "HSE06-D3(BJ)": 0.83}, "band_edges_from_the_vacuum_eV": {"r²SCAN+rVV10": {"highest_filled": -5.17, "lowest_empty": -4.71}, "HSE06-D3(BJ)": {"highest_filled": -5.34, "lowest_empty": -4.5}}, "dipole_e_Å": -0.19}, {"state": "the surface after the step", "is": "a minimum", "energy_eV": -0.2, "bonded_neighbours_Å": {"Si15": "Si16 2.36, Si12 2.37, Si28 2.42", "Sb145": "Si27 2.60, Si31 2.61, Si16 2.66"}, "loewdin_charges_e": {"Si15": 0.0, "Sb145": 0.12, "mean of all atoms": 0.04}, "moments_muB": {"cell": 1.0, "Si11": 0.56, "Si14": -0.44, "Si4": 0.43, "Si3": -0.42}, "gap_eV": {"r²SCAN+rVV10": 0.46, "HSE06-D3(BJ)": 0.74}, "band_edges_from_the_vacuum_eV": {"r²SCAN+rVV10": {"highest_filled": -5.03, "lowest_empty": -4.58}, "HSE06-D3(BJ)": {"highest_filled": -5.15, "lowest_empty": -4.4}}, "dipole_e_Å": -0.17, "other_bonds_since_the_reactants": "Si12–Si15, Si15–Si28, Si27–Sb145 and Si31–Sb145 formed, and Si15–Si27, Si15–Si31 and Si15–Sb145 parted"}]}, "structures": {"about": "Positions in Å of the reacting groups and the atoms that hold them, with the vacuum along +z. The slab is periodic in its plane, so two bonded atoms may be printed a cell apart. The minima and saddles are r²SCAN+rVV10's.", "the surface before the step": "Si12 10.66 7.75 14.44; Si15 8.50 11.70 14.75; Si16 10.85 11.70 14.78; Si27 7.92 9.66 13.70; Si28 11.60 9.76 13.67; Si31 7.92 13.74 13.70; Sb145 9.67 11.68 17.06", "the surface after the step": "Si12 10.93 7.95 14.91; Si15 12.23 9.72 15.80; Si16 10.94 11.51 14.95; Si27 7.86 9.74 13.65; Si28 11.66 9.75 13.45; Si31 7.90 13.65 13.68; Sb145 8.31 11.67 15.33"}, "notes_on_the_results": {"doubts": ["In at least one state a bare dimer is flat, with opposed spins, where the clean face's are buckled. ", "The program warned of the lowest product in HSE06-D3(BJ) (dispersion reference change)."]}, "run_times": ["relaxations with the learned potential PET-MAD and D3(BJ), 5 runs (145 atoms): 70 to 177 s each on 8 vCPUs (AMD EPYC, Intel Xeon).", "r²SCAN+rVV10 relaxation in our DFT code, with the learned potential PET-MAD choosing the steps, 10 runs (145 atoms): 260 to 806 s each on 16 vCPUs (AMD EPYC).", "r²SCAN+rVV10 single point in our DFT code, with a search for lower electronic states, 10 runs (145 atoms): 144 to 503 s each on 16 vCPUs (AMD EPYC).", "search for the step's paths with the learned potential PET-MAD and D3(BJ), 2 runs (145 atoms): 7,858 to 9,516 s each on 16 vCPUs (AMD EPYC).", "r²SCAN+rVV10 search for saddles and their ends in our DFT code, with the learned potential PET-MAD choosing the steps, 2 runs (145 atoms): 51,796 to 54,060 s each on 16 vCPUs (AMD EPYC, Intel Xeon).", "search for the lowest product with the learned potential PET-MAD and D3(BJ) (145 atoms): 76 s on 16 vCPUs (Intel Xeon).", "rev-vdW-DF2 single point in our DFT code, with a search for lower electronic states, 3 runs (145 atoms): 96 to 307 s each on 16 vCPUs (AMD EPYC).", "RPBE single point in our DFT code, with a search for lower electronic states, 3 runs (145 atoms): 209 to 303 s each on 16 vCPUs (AMD EPYC, Intel Xeon).", "HSE06-D3(BJ) single point in our DFT code, with a search for lower electronic states (145 atoms): 27 s on one H100.", "HSE06-D3(BJ) single point in our DFT code, with a search for lower electronic states, 2 runs (145 atoms): 489 to 1,423 s each on 16 vCPUs (AMD EPYC, Intel Xeon).", "r²SCAN+rVV10 force constants by finite differences in our DFT code, 2 runs (145 atoms): 654 to 1,148 s each on 16 vCPUs (AMD EPYC)."]}